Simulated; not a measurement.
{"formula": "Ca3Ni2Ga9", "space_group": "Immm", "property": "optical response and colour of a metal", "method": {"name": "r²SCAN", "program": "dft", "known_error": "In our tests on 21 metals, its reflectance near 633 nm missed the measured one by 4 percentage points in the median, but by 19 to 28 in copper, TiN and AuAl₂, and in an earlier test by 38 in VN."}, "notes": ["The spectrum is that of independent particles, without local fields or spin–orbit coupling. The free electrons' damping isn't calculated, but taken as 0.1 eV. The transitions between bands are smeared by 0.1 eV, and their lifetimes, which would smooth peaks and dips, are left out.", "A reflectance is a flat surface's at normal incidence, and the colour is that of its mirror reflection in daylight. They and ε are means over polarisations. The film is free-standing and has that mean ε, and the sunlight is AM1.5G. The sphere is far smaller than the wavelength, and a value for a range is a mean over photon energy.", "The lowest plasmon is taken as the first energy at which ε₁ rises through zero with an ε₂ under 2, or under 5 if that zero is sharp. The strongest peak of energy loss can lie far higher. Over 8 eV ε₁ often grazes zero, so the plasmon can be many eV wide, and another zero could have counted. Its energy hasn't been tested against measurement."], "values": {"unscreened_plasma_energy_of_free_electrons_eV": 3.66, "least_unscreened_plasma_energy_over_polarisations_eV": 3.26, "polarisation_of_plasmon_and_onset": "along a", "lowest_plasmon_eV": 14.12, "interband_onset_eV": null, "reflectance_percent": {"450 nm": 54, "550 nm": 55, "633 nm": 59, "650 nm": 59}, "permittivity_at_633_nm": {"ε1": -3.3, "ε2": 22}, "interband_ε2": {"0.5 eV": 41, "0.75 eV": 47, "1 eV": 52, "1.25 eV": 40, "1.5 eV": 30, "2 eV": 21, "3 eV": 17, "5 eV": 7.5}, "plasmonic_quality_−ε1/ε2_at_633_nm": 0.15, "colour_CIELAB": {"L*": 80, "a*": 1, "b*": 2, "C*": 3}, "sunlight_absorbed_by_an_opaque_piece_percent": 39, "daylight_through_a_10_nm_film_percent": 22, "width_of_hyperbolic_range_eV": 0.0, "absorption_of_a_small_sphere_in_water_um2_per_um3": {"400 to 700 nm": 14, "700 to 1350 nm": 4.3}, "mean_interband_ε2_from_800_to_2500_nm": 43}, "structure": {"cell": {"a": 4.183, "b": 9.673, "c": 12.214}, "sites": [["Ca", "2a", 0, 0, 0], ["Ca", "4i", 0, 0, 0.3064], ["Ni", "4h", 0, 0.2011, 0.5], ["Ga", "2d", 0.5, 0, 0.5], ["Ga", "8l", 0, 0.283, 0.1269], ["Ga", "8l", 0, 0.3623, 0.3422]], "relaxed_in": "r²SCAN", "starting_structure": "a calculated one from the Alexandria database"}, "ground_state": {"method": "r²SCAN", "program": "dft", "energy_above_hull_meV_per_atom": 60, "magnetic_order": "none"}, "notes_on_the_results": {"notes": ["The free electrons' plasma energy is 3.66 eV (4.2 along a, 3.5 along b and 3.3 along c). The plasmon is given for light polarised along a, where the crystal conducts best. That polarisation's ε₁ first rises through zero at 0.64 eV, but with an ε₂ of 38 that is too damped to count as a plasmon. The lowest zero that is sharp, or has little loss, is the plasmon at 14.12 eV.", "Up to 8 eV, the mean ε₂ of the transitions between bands has a local peak of 54 at 0.9 eV. For light polarised along a, the ε₂ of the transitions between bands is already over 1 at 0.3 eV, the lowest energy that is looked at, so no onset is given. A clear window, in which it stays under 1 just above the plasmon, is looked for only where the plasmon lies under 5 eV.", "At 633 nm, by axis, ε is 4.6 + 20i along a, −11 + 22i along b and −3.3 + 24i along c. Depending on the polarisation, it reflects 51% along a, 67% along b and 59% along c, a contrast of 16 points.", "The absorption of a small sphere of it in water has no strong, clear peak between 0.5 and 5 eV, but rises to 71 μm² per μm³ by 5 eV. The sphere's plasmon needs ε₁ near −3.5 and a small ε₂.", "From 1.55 eV to 2.95 eV, ε₁ is negative for one polarisation and positive for another, and that is the widest of several such stretches. But to count as hyperbolic it has to be larger in size than ε₂ in both, and no such range is 0.05 eV wide. Within that stretch it comes nearest at 1.84 eV, where ε is 5.4 + 19i along a, −11 + 27i along b and −5.1 + 25i along c."]}, "run_times": {"this_property": ["r²SCAN single point with independent-particle optics (14 atoms, 288 k-points, 144-point k-mesh for the optics, 191 bands, k·p interpolation between the k-points): 2.9 min on 4 vCPUs (AMD EPYC)."]}}